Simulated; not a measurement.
{"formula": "Sr8GaSn2", "space_group": "C2/m", "property": "relaxed structure and formation energy", "method": {"name": "r²SCAN", "program": "dft", "known_error": "On alloys and other crystals with few anions or none in our tests, it missed measured formation enthalpies by 0.05 eV per atom and volumes by 1.5% on average. Its competing phases and elements may have used any of our builds. Put on one zero, their energies agreed within 0.13 meV per atom in nine of ten, but about one magnetic run in fifty ended in another state."}, "notes": ["A learned potential took the relaxation's first steps, and DFT finished it. No distortion of lower symmetry was looked for, except any that an order of spins or orbitals brings, so the crystal may be unstable against one.", "The values with spin–orbit coupling rest on a further run, with no atom moved and the spins started along c. All the others leave it out.", "The hull is built from a list of measured and predicted phases of these elements, in the same method. Most of those were relaxed by a learned potential and then loosely by DFT, which in a few left the potential's cell as it was.", "The states at the Fermi level are averaged over about 0.1 eV.", "A label such as Sr1 counts that element's sites, in the structure's order.", "The formation energy is relative to fcc Sr (ferromagnetic in r²SCAN, unlike the real metal; the moments lower that metal by about 8 meV per Sr atom), α-Ga and grey Sn.", "Our list of phases has no other structure of this formula, so none was compared.", "r²SCAN puts grey tin, the reference for Sn, about 0.1 eV per atom too far below white tin, the metal (against the real difference in Mehl et al., arXiv:2010.07168). So a metal's formation energy can be about 0.1 eV too high for each Sn atom, as our fit to measured intermetallics also finds, with a wide scatter. That changes its energy above the hull only where elemental Sn is a competing phase."], "caution": "Some of these results are doubtful; see the notes after them.", "values": {"formation_energy_eV_per_atom": -0.449, "energy_above_hull_meV_per_atom": 56, "cohesive_energy_eV_per_atom": 2.6, "band_gap_eV": 0.0, "states_at_fermi_level_per_eV_per_atom": 0.38, "unenhanced_sommerfeld_coefficient_mJ_per_K2_per_mol_of_atoms": 0.9, "density_g_per_cm3": 3.81, "volume_Å3_per_atom": 39.94, "magnetic_order": "antiferromagnetic", "kind_of_order_is_decided_in_this_method": false, "net_moment_μB_per_formula_unit": 0.0, "formation_energy_with_spin_orbit_eV_per_atom": -0.449, "band_gap_with_spin_orbit_eV": 0.0, "states_at_fermi_level_with_spin_orbit_per_eV_per_atom": 0.38, "dimensions_of_bonding": 3, "is_polar": false, "nearest_neighbours_Å": {"Sr–Ga": 3.36, "Sr–Sn": 3.36}, "neighbours": {"Sr1": "1 Ga at 3.45 Å, 2 Sn at 3.83 Å and 10 Sr at 3.93 to 4.35 Å", "Sr2": "1 Ga at 3.39 Å, 3 Sn (1 at 3.50 and 2 at 3.51 Å) and 7 Sr at 3.84 to 4.24 Å", "Sr3": "3 Sn (1 at 3.36 and 2 at 3.55 Å) and 8 Sr (3 at 3.84, 2 at 4.06 and 3 at 4.10 Å)", "Sr4": "2 Ga at 3.36 Å, 1 Sn at 3.48 Å and 8 Sr at 3.67 to 4.45 Å", "Ga": "8 Sr (4 at 3.36, 2 at 3.39 and 2 at 3.45 Å) [cube]", "Sn": "9 Sr at 3.36 to 3.83 Å [1 more Sr at 4.42 Å]"}, "lowest_mixture_of_other_formulas": [{"formula": "Sr2Sn", "space_group": "Pnma", "share_of_atoms": 0.545, "formation_energy_eV_per_atom": -0.753, "structure_is_from": "the Materials Project"}, {"formula": "Sr", "share_of_atoms": 0.26}, {"formula": "Sr8Ga7", "space_group": "P2_13", "share_of_atoms": 0.195, "formation_energy_eV_per_atom": -0.481, "structure_is_from": "the Materials Project"}], "energy_above_that_mixture_meV_per_atom": 56}, "structure": {"cell": {"a": 20.923, "b": 5.62, "c": 7.717, "beta": 104.46}, "sites": [["Sr", "4i", 0.0913, 0, 0.4389], ["Sr", "4i", 0.158, 0, 0.9638], ["Sr", "4i", 0.2884, 0, 0.6914], ["Sr", "4i", 0.4689, 0, 0.2025], ["Ga", "2a", 0, 0, 0], ["Sn", "4i", 0.3113, 0, 0.2759]], "relaxed_in": "r²SCAN", "before_relaxation": {"source": "a calculated one from the Alexandria database", "space_group": "C2/m", "cell": {"a": 20.496, "b": 5.7, "c": 7.869, "beta": 106.75}, "sites": [["Sr", "4i", 0.0947, 0, 0.4333], ["Sr", "4i", 0.1579, 0, 0.9538], ["Sr", "4i", 0.2928, 0, 0.6993], ["Sr", "4i", 0.4713, 0, 0.2081], ["Ga", "2a", 0, 0, 0], ["Sn", "4i", 0.3116, 0, 0.2871]]}}, "notes_on_the_results": {"notes": ["The magnetic order is undecided, since the lowest states are too close to rank with confidence. DFT often gives a metal weak moments that the real one lacks, so this one's may not be real."]}, "run_times": {"relaxation_and_ground_state": ["The learned potential PET-MAD, first guess at the structure, which DFT may not use (11 atoms): 17 s on 4 vCPUs (AMD EPYC).", "r²SCAN single point, 2 runs (11 atoms): 14 s (80 k-points, light settings) and 16 s (24 k-points, spin-polarised) on 4 vCPUs (AMD EPYC).", "r²SCAN single point, 12 runs (spin-polarised, light settings): from 9 s (11 atoms, 80 k-points) to 91 s (44 atoms, 40 k-points) on 16 vCPUs (AMD EPYC), summing to 4.7 min.", "r²SCAN relaxation, 5 runs (spin-polarised): from 19 s (11 atoms, 225 k-points, 2 steps) to 66 s (22 atoms, 48 k-points, 6 steps) on 16 vCPUs (AMD EPYC), summing to 3.8 min.", "r²SCAN single point with band energies (22 atoms, 120 k-points, bands at 111 k-points, spin-polarised): 2.0 min on 16 vCPUs (AMD EPYC).", "r²SCAN single point with density of states (22 atoms, 30 k-points, 240-point k-mesh for the density of states, spin-polarised): 54 s on 16 vCPUs (AMD EPYC).", "r²SCAN+SOC single point with density of states (22 atoms, 30 k-points, 240-point k-mesh for the density of states): 3.6 min on 16 vCPUs (AMD EPYC).", "Together these used 4.0 vCPU-hours."]}}